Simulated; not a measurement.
{"formula": "KNO3", "space_group": "Pnma", "property": "relaxed structure and ground state", "method": {"name": "r²SCAN0", "program": "dft", "in_general": "The crystal is relaxed with density functional theory in a plane-wave PAW code, using r²SCAN0, a hybrid of r²SCAN with a quarter of exact exchange, with spin. DFT starts from a learned potential's guess (PET-MAD or PET-OMat) where that lies near the starting structure, and from the starting structure too where the guess goes far. A few collinear magnetic orders are tried wherever a moment survives, and the relaxation keeps the starting symmetry unless such an order lowers it. All this is at 0 K, for perfectly ordered crystals, without zero-point energy, spin–orbit coupling, a Hubbard U or long-range dispersion forces. Here r²SCAN relaxes each crystal first and searches its magnetic orders. r²SCAN0 then relaxes it again on a coarser k-mesh, and its energy is corrected to the usual mesh by the change that r²SCAN shows between the two. In HSE06, where we tested it, that leaves an error of about 2 meV per atom in an insulator, and up to 20 in a metal. Where both functionals give a crystal no moments and a gap of over 0.15 eV, and r²SCAN shows that the coarser mesh displaces its structure, that is corrected in the same way."}, "structure": {"cell": {"a": 6.268, "b": 5.392, "c": 9.145}, "sites": [["K", "4c", 0.2457, 0.25, 0.0838], ["N", "4c", 0.0884, 0.25, 0.7461], ["O", "4c", 0.0917, 0.25, 0.6109], ["O", "8d", 0.0887, 0.0513, 0.8138]], "relaxed_in": "r²SCAN0", "starting_structure": "a measured one from the Crystallography Open Database", "before_relaxation": {"space_group": "Pnma", "cell": {"a": 6.431, "b": 5.414, "c": 9.166}, "sites": [["K", "4c", 0.2432, 0.25, 0.0834], ["N", "4c", 0.0848, 0.25, 0.7452], ["O", "4c", 0.0893, 0.25, 0.6098], ["O", "8d", 0.0849, 0.0508, 0.8134]]}}, "values": {"volume_Å3_per_atom": 15.46, "density_g_per_cm3": 2.17, "formation_energy_eV_per_atom": -1.013, "band_gap_eV": 6.26, "least_direct_gap_eV": 6.26, "magnetic_order": "none"}, "measured": ["Measured at 298 K: a = 6.431 Å, b = 5.414 Å and c = 9.166 Å (Nimmo and Lucas, Journal of Physics C Solid State Physics, 1973; COD 9012754). The relaxed volume is 3.1% smaller. In the measured cell, the relaxed fractional coordinates put every atom within 0.03 Å of its measured place."], "notes_on_the_results": {"notes": ["Relaxed KNO₃: space group Pnma, 20 atoms in the primitive cell, 15.46 Å³ per atom, 2.17 g/cm³", "Neighbours: K has 9 O at 2.81 to 2.89 Å. N has 3 O at 1.24 Å. O1 has 1 N at 1.24 Å and 3 K (1 at 2.81 and 2 at 2.89 Å). O2 has 1 N at 1.24 Å and 3 K (1 at 2.81, 1 at 2.85 and 1 at 2.87 Å).", "Formation energy: −1.013 eV per atom, from bcc K (space group Im-3m), N₂ molecules and O₂ molecules.", "Magnetism: no moments.", "r²SCAN had relaxed the crystal to 15.52 Å³ per atom.", "Band gap (r²SCAN0): 6.26 eV, direct, at Γ. The nitrate ion also absorbs light near 4.1 eV, by an excitation within the ion, which a band gap leaves out (in water at 303 nm: Holliman et al., 2017, Sci. Rep. 7, 11105). On this structure r²SCAN's gap is 3.63 eV, and direct."]}, "run_times": {"this_calculation": ["r²SCAN single point, 4 runs (20 atoms): from 4 s (12 k-points) to 9 s (120 k-points) on 4 vCPUs (AMD EPYC), summing to 31 s.", "r²SCAN relaxation (20 atoms, 36 k-points, 7 steps): 6 s on 16 vCPUs (AMD EPYC).", "r²SCAN0 relaxation (20 atoms, 12 k-points, 6 steps): 33 s on 16 vCPUs (Intel Xeon).", "r²SCAN single point with band energies (20 atoms, 36 k-points, bands at 73 k-points): 6 s on 16 vCPUs (AMD EPYC).", "r²SCAN single point with band energies (20 atoms, 36 k-points, bands at 11 k-points): 6 s on 4 vCPUs (AMD EPYC).", "r²SCAN0 single point (20 atoms, 18 k-points): 17 s on 16 vCPUs (Intel Xeon).", "Together these used 19 vCPU-minutes."]}}